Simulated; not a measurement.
{"formula": "Mg2Ir5B2P", "space_group": "P4/mbm", "property": "orbital make-up of the electronic states", "method": {"name": "r²SCAN, with Löwdin's projections of the states", "program": "our DFT code", "known_error": "In our tests on 61 crystals, our DFT code and VASP agreed within 0.05 eV on a centre and 1 point on a share nine times in ten, but another choice of orbitals often changes a share by 10 to 60% of itself, and typically moves a centre by 0.1 eV, or by 0.3 for an early metal's d and 0.7 for a metal's p."}, "notes": ["Our DFT code projects the states on free atoms' orbitals, made orthogonal by Löwdin's method, and our own script averages over energy, so counts and shares are approximate.", "A shell's centre is the mean energy of the middle 80% of its filled states, over all its element's atoms, and its marks are the means around their 10% and 90% points. Its count includes its share of the bonds, so a formally empty shell has one too.", "Energies are from the Fermi level, and states are counted down to −12 eV, or −17 for B 2p and P 3p. A shell may have gaps between its marks, so its centre is a mean and needn't be a level. Weight in a distant band can pull a mark far out, and the centre too.", "Densities of states are of both spins, and are converged to about 5%, except beside narrow peaks and in dips. Those at the Fermi level are averaged over about 0.1 eV, so beside a steep edge they take in its tail.", "The rest of the states lies in shells that aren't named, such as most elements' outer s, or in no orbital, as between the atoms. Most metals' empty p shells aren't projected on, so their neighbours' counts and shares take in part of that weight.", "These states are calculated without spin–orbit coupling, which would split Ir 5d."], "structure": {"cell": {"a": 9.286, "c": 2.925}, "sites": [["Mg", "4g", 0.1741, 0.6741, 0], ["Ir", "2c", 0, 0.5, 0.5], ["Ir", "8j", 0.0731, 0.2089, 0.5], ["B", "4g", 0.3735, 0.8735, 0], ["P", "2a", 0, 0, 0]], "relaxed_in": "r²SCAN", "starting_structure": "a calculated one from the Open Quantum Materials Database"}, "values": {"filled_shells": {"Ir 5d": {"electrons_per_atom": 8.0, "centre_eV": -3.87, "lower_mark_eV": -7.0, "upper_mark_eV": -1.5}, "B 2p": {"electrons_per_atom": 2.7, "centre_eV": -5.8, "lower_mark_eV": -8.5, "upper_mark_eV": -2.1}, "P 3p": {"electrons_per_atom": 3.5, "centre_eV": -6.24, "lower_mark_eV": -9.0, "upper_mark_eV": -2.2}}, "states_at_the_fermi_level_per_eV_per_atom": 0.27, "mean_states_per_eV_per_atom_in_ranges_from_the_fermi_level": {"−1.5 to 0 eV": 0.33, "−0.3 to 0 eV": 0.25, "0 to 0.3 eV": 0.23, "0 to 1.5 eV": 0.37}, "shares_at_the_fermi_level_percent": {"Ir 5d": 56, "P 3p": 10, "B 2p": 7, "the rest": 27}, "states_at_the_fermi_level_per_eV_per_atom_of_its_element": {"Ir 5d": 0.3, "B 2p": 0.091, "P 3p": 0.27}}, "ground_state": {"method": "r²SCAN", "program": "our DFT code", "energy_above_hull_meV_per_atom": 8, "magnetic_order": "none"}, "notes_on_the_results": {"notes": ["Within 1.5 eV of the Fermi level the density of states, per eV and atom and averaged over about 0.1 eV, is highest (0.73) at the lower end of that range. Within 1.5 eV of the Fermi level it is lowest (0.18) at −0.40 eV."]}, "run_times": {"this_property": ["Our DFT code, r²SCAN single point with density of states (20 atoms, 192 k-points, 1,078-point k-mesh for the density of states): 38 s on 16 vCPUs (AMD EPYC)."]}}